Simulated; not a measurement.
{"formula": "InGa2N3", "space_group": "Cmc2_1", "property": "Pockels effect", "method": {"name": "r²SCAN perturbation theory for χ⁽²⁾, the Raman tensors, the Born charges and the vibrations at Γ, in a clamped cell at 0 K and at low optical frequency", "program": "The DFT code, with our own scripts for combining those by Veithen, Gonze and Ghosez's formula", "known_error": "In our tests on three crystals whose gaps in r²SCAN are under 1.5 eV, CdSe's r was 0.9 times the measured one, GaAs's 1.4 times, and CuCl's had the wrong sign."}, "notes": ["r is in Voigt's notation, with x, y and z along a, b and c. Symmetry gives the entries that aren't listed, and all change sign in the inverted crystal.", "Each largest value is over all polarisations of the light and directions of the field. The field's sense, which isn't given, is the one that makes r positive, and its parts' signs follow that.", "A field E changes the refractive index n by −n³rE/2.", "The remaining notes are on the crystal's structure and ground state.", "The gap in r²SCAN is typically 20 to 30% too narrow, by our tests."], "structure": {"cell": {"a": 9.919, "b": 5.72, "c": 5.335}, "sites": [["In", "4a", 0, 0.1751, 0], ["Ga", "8b", 0.1705, 0.3366, 0.4968], ["N", "4a", 0, 0.1926, 0.5935], ["N", "8b", 0.1804, 0.3467, 0.1304]], "relaxed_in": "r²SCAN", "starting_structure": "a calculated one from the Materials Project"}, "values": {"largest_r_pm_per_V": 1.29, "largest_n3r_pm_per_V": 20.1, "largest_n3r_over_the_permittivity_along_the_field_pm_per_V": 1.67, "of_the_largest_r": {"light_polarised": "along c", "field": "along c", "electrons_part_pm_per_V": -0.07, "ions_part_pm_per_V": 1.36, "clamped_permittivity_along_the_field": 12.0, "vibrations_that_give_most": [{"frequency_cm-1": 478, "part_pm_per_V": 1.26, "kinetic_energy": "89% on N"}]}, "r_pm_per_V": {"r33": -1.29, "r13": 0.9, "r23": 0.56, "r51": 0.53, "r42": 0.2}, "electrons_parts_pm_per_V": {"r33": 0.07, "r13": 0.05, "r23": -0.28, "r51": 0.05, "r42": -0.28}, "ions_parts_pm_per_V": {"r33": -1.36, "r13": 0.85, "r23": 0.85, "r51": 0.48, "r42": 0.48}, "refractive_indices_for_light_polarised": {"along a": 2.467, "along b": 2.469, "along c": 2.496}}, "ground_state": {"method": "r²SCAN", "program": "dft", "energy_above_hull_meV_per_atom": 12, "magnetic_order": "none"}, "notes_on_the_results": {"notes": ["The electrons' response keeps r²SCAN's own gap, which is about 1.4 eV on its k-mesh, though a mesh can miss the band edges. The cell is clamped, as above its acoustic resonances, so the part that a piezoelectric strain adds is left out.", "The product n³r is largest for about the same light and field as r.", "The ratio of n³r to the clamped permittivity along the field is largest for about the same light and field as r."]}, "run_times": {"this_property": ["r²SCAN DFPT Raman tensors and χ⁽²⁾ with their ground state (12 atoms, 80 k-points, 1,100-point k-mesh for the density and further k-points of its own for the field's response): 16 min on 16 vCPUs (AMD EPYC).", "r²SCAN DFPT Γ-point phonons, permittivity and Born charges with their ground state (12 atoms, 144 k-points, 576-point k-mesh for the density and further k-points of its own for the field's response): 6.2 min on 4 vCPUs (AMD EPYC).", "Together these used 4.7 vCPU-hours."]}}